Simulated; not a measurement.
{"formula": "BaCoO2Br", "space_group": "Cmcm", "property": "effective masses", "method": {"name": "r²SCAN+U without spin–orbit coupling or phonons, as the bare bands' conductivity masses, averaged over each edge's carriers at 300 K", "program": "The DFT code and BoltzTraP2 26.3.1"}, "notes": ["A carrier's mass is the harmonic mean over directions.", "The distance to the next band is the least at one k-point, among the states within 0.1 eV of the edge.", "The moments are held in their order, which a real crystal may have lost at 300 K. Another order, even of nearly the same energy, can halve or double a heavy mass.", "Values are capped at 50 mₑ. A heavier mass is only rough, and the interpolation's noise can make it far too light.", "These masses can depend strongly on the U, and with the same U two codes differed by a quarter in one of our tests. Real carriers in such a crystal may hop as small polarons, which are left out.", "Coordinates of k are in the reciprocal axes of the conventional cell.", "The remaining notes are on the crystal's structure and ground state.", "In our tests on oxides, the gap in r²SCAN with a U missed measured ones by 0.5 eV on average, and was about as often too wide as too narrow.", "r²SCAN+U can choose the wrong magnetic order, or give one to a crystal that really has none."], "caution": "Some of these results are doubtful; see the notes after them.", "values": {"electron_mass_mₑ": 2.1, "electron_masses_by_direction_mₑ": {"along c": 0.85, "along a": 4.0, "along b": "over 50"}, "electron_density_of_states_mass_mₑ": 4.9, "effective_density_of_conduction_states_at_300_K_per_cm3": 2.7e+20, "conduction_bottom_at": "zone-boundary point k = (0.5, 0.5, 0.5)", "distance_to_the_next_conduction_band_of_its_spin_eV": 0.49, "hole_mass_mₑ": 6.8, "hole_masses_by_direction_mₑ": {"along c": 2.8, "along a": 13, "along b": "over 50"}, "hole_density_of_states_mass_mₑ": 11, "effective_density_of_valence_states_at_300_K_per_cm3": 8.7e+20, "valence_top_at": "zone-boundary point k = (0.5, 0.5, 0.5)", "distance_to_the_next_valence_band_of_its_spin_eV": 0.39}, "structure": {"cell": {"a": 5.84, "b": 13.941, "c": 5.414}, "sites": [["Ba", "4c", 0, 0.1199, 0.25], ["Co", "4c", 0, 0.492, 0.25], ["O", "8e", 0.2889, 0, 0], ["Br", "4c", 0, 0.7436, 0.25]], "relaxed_in": "r²SCAN+U (U = 2.3 eV on Co)", "starting_structure": "a calculated one from the Alexandria database"}, "ground_state": {"method": "r²SCAN+U", "program": "dft", "energy_above_hull_meV_per_atom": 15, "magnetic_order": "antiferromagnetic"}, "notes_on_the_results": {"notes": ["The conduction band comes within 0.02 eV of its bottom at a point near k = (0.46, 0.01, 0.5) too.", "Electrons, whose edge lies at the zone-boundary point k = (0.5, 0.5, 0.5): 0.85 mₑ along c, 4.02 along a and 230 along b, with a harmonic mean of 2.10. Their band comes within 0.02 eV of that edge at a point near k = (0.46, 0.01, 0.5), where the gap counts as direct. Their density-of-states mass, with all bands and valleys, is 4.88 mₑ. At the edge's own wavevector, the next band of its spin lies 0.58 eV higher. Among the states within 0.1 eV of the edge, that vertical distance falls to about 0.49 eV.", "The valence band comes within 0.02 eV of its top at a point near k = (0.46, 0.01, 0.5) too.", "Holes, whose edge lies at the zone-boundary point k = (0.5, 0.5, 0.5): 2.79 mₑ along c, 12.8 along a and 480 along b, with a harmonic mean of 6.84. Their band comes within 0.02 eV of that edge at a point near k = (0.46, 0.01, 0.5), where the gap counts as direct. Their density-of-states mass, with all bands and valleys, is 10.6 mₑ. At the edge's own wavevector, the next band of its spin lies 0.55 eV lower. Among the states within 0.1 eV of the edge, that vertical distance falls to about 0.39 eV.", "The gap of these bands, 2.17 eV, is well under HSE06's, 3.68, but HSE06 can overstate the gaps of such compounds, so either may be the nearer.", "The remaining notes are on the crystal's structure and ground state.", "One compound that might be among its lowest competing phases, Ba₂Co₄O₇Br (structure by analogy, space group R-3m, with 28 atoms in its primitive cell), went uncalculated, so the energy above the hull may be too low."], "on_the_method": {"known_error": "We have no test on magnets or on bands as narrow as its holes', whose masses depend strongly on the functional and the U, and whose real carriers often hop as small polarons."}}, "run_times": {"this_property": ["r²SCAN+U single point with band energies, 5 runs (10 atoms, 200 k-points, spin-polarised): from 12 s (bands at 51 k-points) to 92 s (bands at 233 k-points) on 16 vCPUs, summing to 5.0 min.", "r²SCAN+U single point with band energies (10 atoms, 200 k-points, bands at 2 k-points, spin-polarised): 80 s on 4 vCPUs (Intel Xeon).", "BoltzTraP2, band interpolation and Boltzmann transport (10 atoms, 6 bands, 517 irreducible k-points): 5 s on 4 vCPUs (Intel Xeon).", "Together these used 85 vCPU-minutes."]}}